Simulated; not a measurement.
{"material": "amorphous Al₇₆La₁₆Ti₈ oxide", "nominal_atomic_percent": {"Al": 29.92, "La": 6.3, "O": 60.63, "Ti": 3.15}, "how_its_cells_were_made": "The learned potential PET-MAD-S 1.6 cooled 6 melts of about 100 atoms (starting temperature 2700 to 3400 K) at 58 to 74 K/ps, with its pressure corrected to DFT's, to 45% of their starting temperature, and then to 300 K in a few ps. VASP, in r²SCAN+rVV10 without spin, then relaxed each glass's atoms and volume at 0 K. Springs kept the hot anions from pairing. So fast a quench leaves more disorder than a real glass has, and the composition may really crystallise or unmix.", "cell": "Number 2 of 6. One cell's values scatter about the glass's.", "atoms_in_the_cell": {"Al": 29, "La": 7, "O": 60, "Ti": 3}, "structure": {"method": "A learned potential's quench, last relaxed in r²SCAN+rVV10 by our DFT code.", "cubic_cell_side_angstrom": 10.506, "positions_angstrom": {"Al": [[6.32, 4.62, 7.8], [3.54, 4.15, 9.67], [4.49, 5.18, 5.05], [9.19, 5.04, 6.55], [1.33, 6.22, 2.73], [8.41, 10.07, 0.61], [8.16, 4.19, 9.62], [7.78, 6.71, 9.06], [3.05, 3.7, 2.22], [9.69, 3.12, 4.26], [1.14, 9.92, 0.38], [1.58, 4.97, 5.64], [6.01, 0.23, 5.92], [2.34, 8.89, 3.26], [3.87, 7.63, 5.94], [7.65, 4.28, 2.28], [3.02, 0.81, 2.77], [0.68, 3.58, 8.32], [1.29, 2.1, 5.6], [0.69, 8.11, 5.3], [9.84, 8.76, 7.42], [7.29, 7.61, 2.08], [3.64, 9.59, 8.32], [9.7, 7.22, 0.66], [6.9, 3.15, 5.06], [3.32, 10.35, 5.54], [6.62, 9.59, 8.77], [1.34, 0.5, 8.41], [9.37, 6.33, 3.76]], "La": [[8.73, 1.48, 7.44], [0.13, 2.6, 0.99], [1.67, 6.93, 9.02], [9.3, 10.41, 3.68], [5.75, 1.81, 0.01], [4.58, 6.2, 1.83], [7.18, 7.9, 5.71]], "O": [[6.29, 7.93, 9.37], [9.11, 4.62, 3.28], [4.73, 9.3, 6.19], [3.85, 2.42, 8.89], [2.68, 7.31, 2.6], [8.13, 5.17, 7.9], [0.85, 3.64, 4.7], [0.5, 8.16, 0.05], [4.58, 1.31, 6.1], [7.86, 3.47, 0.72], [0.72, 7.71, 7.08], [9.48, 2.1, 2.86], [7.13, 1.57, 5.68], [4.69, 1.01, 2.01], [0.77, 6.3, 4.5], [10.0, 10.48, 1.13], [1.18, 1.11, 10.07], [0.61, 8.88, 3.68], [1.77, 4.82, 1.83], [2.71, 3.37, 6.28], [3.07, 5.9, 5.94], [6.9, 3.06, 8.56], [0.9, 2.06, 7.46], [8.49, 7.96, 8.1], [8.24, 7.76, 3.51], [6.96, 5.91, 1.96], [10.23, 6.64, 2.19], [6.0, 6.38, 7.22], [5.61, 4.01, 6.03], [10.08, 1.54, 5.3], [10.25, 10.25, 8.17], [2.28, 1.0, 4.61], [5.7, 8.36, 2.05], [2.2, 2.23, 2.22], [3.74, 6.14, 10.07], [7.67, 0.19, 9.67], [2.49, 8.56, 5.23], [8.56, 3.64, 5.68], [3.74, 7.77, 7.87], [3.86, 9.91, 3.7], [8.29, 8.28, 0.78], [3.9, 4.52, 3.54], [6.52, 5.46, 9.59], [9.08, 5.96, 10.1], [2.17, 10.01, 1.85], [4.18, 3.79, 0.8], [7.24, 0.1, 1.83], [6.62, 3.47, 3.42], [2.6, 0.02, 7.21], [6.55, 9.96, 4.36], [4.52, 4.63, 8.22], [9.66, 3.27, 9.15], [5.05, 10.32, 9.06], [7.09, 10.0, 7.13], [1.81, 4.34, 9.38], [2.26, 9.45, 9.43], [8.87, 6.31, 5.46], [0.39, 4.85, 7.06], [5.07, 6.83, 4.77], [9.57, 9.01, 5.71]], "Ti": [[5.69, 10.09, 2.75], [4.17, 2.8, 7.14], [5.05, 6.65, 8.8]]}}, "density": {"method": "The volume that VASP's r²SCAN+rVV10 gave after the learned potential's quench.", "known_error": "It was 4% from the measured density (root mean square) in 45 oxide glasses and dense films.", "g_per_cm3": 4.09}, "thermal_conductivity": {"method": "Calculated by the harmonic theory of Allen and Feldman, in r²SCAN+rVV10 without spin, by our plane-wave PAW DFT code. That relaxed the cell's atoms again at its volume, to 0.003 eV/Å, and found its force constants by perturbation theory, at 500 eV and Γ. They were interpolated to 4×4×4 wavevectors, with the long-ranged forces of the Born charges. A mode's diffusivity sums its couplings to the others by the heat flux, and we gave that sum's delta function a Gaussian's standard deviation of 1.4 meV, which is four spacings of the lower half of the modes. The modes have Bose–Einstein statistics, and the structure is frozen at every temperature. Anharmonicity, the long free paths of sound waves, any electrons' heat and a film's interfaces are left out.", "known_error": "It usually reads low, and it failed its check on films. For about 55 bulk oxide glasses at room temperature, it gave a median 0.8 of the measured value, and 0.65 to 1.1 for eight in ten. About a quarter of those were measured as diffusivities, which we multiplied by our own heat capacities. For 19 oxide and nitride films the median was 0.8 too, but that range was 0.5 to 1.6, and it predicted the changes between one laboratory's films no better than assuming none. In–Zn and In–Ga–Zn oxides read 0.45 to 0.75, and no oxide of Hf or Zr could be checked. Other temperatures are nearly unchecked, and the cold values can be much lower still, as Si₃N₄'s was at 100 K.", "at_300_k_w_per_m_k": 1.1, "along_x_y_and_z_at_300_k_w_per_m_k": [1.1, 1.09, 1.12], "by_temperature_w_per_m_k": {"100 K": 0.443, "150 K": 0.684, "200 K": 0.869, "250 K": 1.0, "300 K": 1.1, "400 K": 1.23, "500 K": 1.3, "600 K": 1.35}}, "dielectric_response": {"method": "Perturbation theory in r²SCAN+rVV10 by our DFT code, on a shifted 2×2×2 mesh, with the ions' part from the harmonic modes at Γ. One soft mode can dominate that part in a cell.", "known_error": "These weren't themselves checked against measurements. In 356 oxide cells both constants were a median 2% above those of a method in VASP, whose static constant erred by about 25% against measured oxides. That one was 1.6 to 1.8 times too high for five of nine films with much La or Zr, and only 0.4 to 0.6 of the four highest measured constants, those of Nb₂O₅, SrTa₂O₆, LaLuO₃ and a bismuth borate.", "electronic_dielectric_constant": 3.33, "static_dielectric_constant": 13.3, "mean_born_charges_e": {"Al": 2.8, "La": 4.06, "O": -2.04, "Ti": 4.21}}, "run_times": ["r²SCAN+rVV10 relaxation, perturbation theory with a field and Allen–Feldman sums in our DFT code (99 atoms): 406 s on 16 vCPUs (AMD EPYC)."]}